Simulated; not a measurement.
{"formula": "Ba12In3O4", "space_group": "Im-3", "property": "plasma frequency and Fermi velocity", "method": {"name": "r²SCAN+rVV10", "program": "The DFT code and BoltzTraP2 26.3.1", "known_error": "In our tests on 28 metals, its plasma frequencies missed the measured ones by 13% in the median and were mostly too high, most of all in the magnets Fe and FeSn, at 1.7 and 2.6 times the measured."}, "notes": ["BoltzTraP2 interpolated the bands from 148 irreducible k-points. The sums over the Fermi surface are at 300 K, without spin–orbit coupling. The plasma frequency is Drude's, unscreened. All electrons are taken to have one mean free path λ, which isn't calculated. Correlations that make electrons heavier are left out."], "structure": {"cell": {"a": 10.962}, "sites": [["Ba", "24g", 0, 0.2431, 0.2658], ["In", "6b", 0, 0.5, 0.5], ["O", "8c", 0.25, 0.25, 0.25]], "relaxed_in": "r²SCAN+rVV10", "starting_structure": "a calculated one from the Alexandria database"}, "values": {"plasma_frequency_eV": 1.68, "rms_fermi_velocity_1e5_m_per_s": 2.63, "resistivity_times_mean_free_path_1e-16_ohm_m2": 48.4}, "ground_state": {"method": "r²SCAN+rVV10", "program": "dft", "energy_above_hull_meV_per_atom": 20, "magnetic_order": "none"}, "run_times": {"this_property": ["r²SCAN+rVV10 single point with band energies, 7 runs (19 atoms, 5×5×5 k-mesh): from 11 s (bands at 24 k-points) to 49 s (bands at 320 k-points) on 16 vCPUs, summing to 3.5 min.", "BoltzTraP2, band interpolation and Boltzmann transport, 4 runs (19 atoms, 11 bands): from 3 s (11 irreducible k-points) to 4 s (148 irreducible k-points) on 4 vCPUs (AMD EPYC), summing to 13 s.", "Together these used 57 vCPU-minutes."]}}